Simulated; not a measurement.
{"formula": "SrLaAgSe2S", "space_group": "Cmcm", "property": "point defect", "of": {"defect": "N on Se's site"}, "method": {"name": "HSE06 supercell at one k-point, with the atoms held where r²SCAN+rVV10 left them after a search in PBEsol, and corrected for its size", "program": "VASP 6.6.1, with our DFT code for the band gap and the permittivities, and pydefect 0.10.1 for the correction", "known_error": "Only two deep acceptors' levels were checked, which were 0.06 and 0.13 eV deeper than measured; it binds localised holes less deeply than our study in r²SCAN, by up to 2 eV in the widest gaps."}, "notes": ["Charges from +1 to −1 were calculated, in a supercell of 60 atoms whose images lie 10.8 Å apart. There, at one mean-value k-point, away from Γ, VASP relaxed eleven defect structures with PBEsol, and then, with r²SCAN+rVV10, the best at each charge that the defect held. A relaxation stops, often at its first step in the second functional, once it is predicted to gain under 4 meV more in the first or 8 meV in the second, and that gain is counted. One that runs out of steps may have up to 50 meV left. The size correction (after Kumagai and Oba) uses a static permittivity of 12.6 to 18.0 by axis.", "Only the nearest neighbours are listed, so longer bonds may be left out.", "The remaining notes are on the crystal's structure and ground state.", "r²SCAN+rVV10 puts Cu's and Ag's filled d levels too high, so such a compound's gap is typically 0.6 to 1.1 eV too narrow, and can close."], "caution": "Some of these results are doubtful; see the notes after them.", "values": {"host_band_gap_eV": 2.31, "stable_charges": [0, -1], "further_charges_may_be_stable": true, "transition_levels": [{"charges": "0/-1", "above_valence_band_eV": 0.45, "below_conduction_band_eV": 1.86}]}, "structure": {"cell": {"a": 4.251, "b": 13.63, "c": 10.77}, "sites": [["Ag", "4c", 0, 0.4772, 0.25], ["Sr", "4c", 0, 0.7426, 0.25], ["La", "4a", 0, 0, 0], ["Se", "8f", 0, 0.352, 0.065], ["S", "4c", 0, 0.0852, 0.25]], "relaxed_in": "r²SCAN+rVV10", "starting_structure": "a calculated one from the Open Quantum Materials Database"}, "ground_state": {"method": "r²SCAN+rVV10", "program": "our DFT code", "energy_above_hull_meV_per_atom": 26, "magnetic_order": "none"}, "notes_on_the_results": {"notes": ["VASP then ran HSE06 on three of the defect's structures and on the perfect cell, with the atoms held. Those are the states that were stable in r²SCAN or might become so, and the hybrid hasn't tested any other charge. The valence-band top is the perfect cell's highest level, moved by r²SCAN's step from its k-point to the true top, and the gap of 2.3 eV is HSE06's by our DFT code.", "As the Fermi level rises through the gap, the defect's charge goes from 0 to −1. (0/−1) lies 0.45 eV above the valence-band top and 1.86 eV below the conduction-band bottom. No positive state was found to be stable in the gap (but no starting structure put a second hole into the first one's distortion).", "Counting from the valence-band top, the study from r²SCAN+rVV10's energies, in the same gap, has (0/−1) at 0.59 eV. That study's energy at a charge of 0 isn't plain r²SCAN's, whose self-interaction tends to spread a carrier. The trapped hole's energy is taken from its orbital, as calculated in the same structure without that carrier.", "At a charge of −1, it has 1 Ag at 2.15 Å, 2 La at 2.30 Å and 1 Sr at 2.52 Å, where Se had 1 Ag at 2.62 Å, 2 La at 3.01 Å and 3 Sr at 3.27 to 3.63 Å (of which 2 Sr are now 4.19 Å away), and lies 1.0 Å off the site, and one Sr atom has moved 1.1 Å towards the defect's site. At a charge of 0, with one unpaired electron and 69% of the atoms' spin on one N, it has 1 Ag at 2.15 Å, 2 La at 2.23 to 2.39 Å and 1 Sr at 3.70 Å, where Se had 1 Ag at 2.62 Å, 2 La at 3.01 Å and 3 Sr at 3.27 to 3.63 Å (of which 2 Sr are now 3.85 to 4.10 Å away), and lies 0.8 Å off the site.", "With self-interaction taken out, the study in r²SCAN traps a hole 0.59 eV from the valence-band top, at a charge of 0. Methods can differ by half an eV or more on such a carrier, even on one structure.", "Much of the conduction-band bottom lies on La, whose 4f levels r²SCAN+rVV10 misplaces, so the defect's levels are less sure than usual."]}, "run_times": {"this_property": ["Our DFT code, r²SCAN single point, 2 runs (12 atoms): 12 s (48 k-points) and 20 s (144 k-points) on 4 vCPUs (AMD EPYC).", "Our DFT code, r²SCAN single point with band energies, 2 runs (12 atoms, 48 k-points): 16 s (bands at 16 k-points) and 19 s (bands at 52 k-points) on 4 vCPUs (AMD EPYC).", "Our DFT code, HSE06 single point with band energies (12 atoms, 48 k-points, bands at 2 k-points): 2.5 min on 16 vCPUs (AMD EPYC).", "Our DFT code, r²SCAN single point with band energies (12 atoms, 96 k-points, bands at 4 k-points): 20 s on 4 vCPUs (AMD EPYC).", "Our DFT code, r²SCAN DFPT Γ-point phonons, permittivity and Born charges with their ground state (12 atoms, 81 k-points, further k-points of its own for the field's response): 72 s on 16 vCPUs (AMD EPYC).", "pydefect, finite-size charge corrections, 17 runs: 2 to 4 s each on 4 vCPUs, summing to 42 s.", "Its runs, timed or not, include those on the perfect crystal, and the semilocal search for the defect's structures."]}}